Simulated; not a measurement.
{"material": "amorphous Ge₃₄Sb₃₁Te₃₅", "family": "selector and phase-change alloys", "design": {"base": "Sb", "second": "Te", "second_percent": 35, "third": "Ge", "third_percent": 34, "fourth": null, "fourth_percent": 0}, "nominal_atomic_percent": {"Ge": 34.0, "Sb": 31.0, "Te": 35.0}, "method": "One cell of this glass, which learned potentials quenched from the melt and DFT then relaxed. One cell's values scatter about the glass's. The melts were cooled under a load, which was chosen to bring six trial glasses near their measured densities. So fast a quench leaves more disorder than a real glass has, and the composition may really crystallise or unmix. The cells were relaxed in r²SCAN+rVV10 at one k-point, without spin, first by VASP and then more tightly by our DFT code, which moved this cell's atoms by up to 0.08 Å. The density, the neighbours, the spectrum and HSE06's levels are our DFT code's, of the cells as it left them. The moduli, the formation energy and any dielectric constant are VASP's, of the cells as VASP had left them. A cell counts as relaxed if no force is over 0.15 eV/Å. A learned potential proposes how the ions follow a strain or a field, and directions in which it slides are pinned. That can leave one cell's modulus a fifth too high. The moduli are Voigt's averages, an upper bound. Neighbours are counted within 0.4 Å of the sum of their covalent radii but not across four-membered rings, and their means are over the atoms. The mean bond length averages each kind of bond's median. The formation energy is from the elements' crystals and molecules, whose runs had their own cutoff and k-meshes, with no correction. The electrons' responses are plain r²SCAN's. The spectrum is our DFT code's, of independent electrons on a 2×2×2 mesh, with the empty bands raised by HSE06's shift. Tauc's line is fitted where α is 100,000 to 400,000 per cm. The index is at 1550 nm, from that spectrum alone. The index leaves out the defects' absorption, below the Tauc gap or under 0.25 eV in r²SCAN. A nearly gapless cell's index can be a fifth from the others'. In plain r²SCAN this cell's gap is 0.32 eV at Γ, but 0.02 eV on the spectrum's mesh, so a gap at Γ overstates its band gap.", "check_against_measurements": {"summary": "Against measurements on chalcogenide films and glasses, this method's mean error, and its root-mean-square error in a change, were: density 3% low and 4% (32 cases, and 1 with no value); Young's modulus 14% low and 20% (32 cases); index 7% high and 11% (18 cases); dielectric constant κ 4% high and 24% (8 cases, and 2 with no value); Tauc gap 22% low and 29% (27 cases). Over amorphous materials of all sorts, they were 1% high and 2% for 50 bond lengths, and 1% high and 13% for 53 coordination numbers. Between like materials the Tauc gap did no better than predicting no change. There were too few cases to judge dielectric constant κ. No formation energy or thermal conductivity was compared. The check didn't have our DFT code's relaxation, spectra and levels, so the errors with those are untested.", "properties": {"density": {"bar": "met", "least_change_taken_as_resolved": "10%"}, "Young's modulus": {"bar": "missed, with an error in a change of 20%, against a bar of 13% and 44% for predicting no change", "least_change_taken_as_resolved": "22%"}, "refractive index": {"bar": "missed, with an error in a change of 11%, against a bar of 3.5% and 22% for predicting no change", "least_change_taken_as_resolved": "13%"}, "mean bond length": {"bar": "missed, with an error in a change of 2.7% among films, against a bar of 2% and 22% for predicting no change", "least_change_taken_as_resolved": "4%"}, "mean coordination number": {"bar": "missed, with an error in a change of 13% (15% among films), against a bar of 10% and 69% for predicting no change", "least_change_taken_as_resolved": "17%"}}, "failed": {"Tauc gap, between like materials": "an error in a change of 29%, against a bar of 9% and 24% for predicting no change"}}, "atoms_in_the_cell": {"Ge": 33, "Sb": 30, "Te": 34}, "density_g_per_cm3": 5.768, "youngs_modulus_gpa": null, "mean_coordination": 3.072, "mean_bond_length_angstrom": 2.718, "formation_energy_ev_per_atom": 0.078, "refractive_index": 5.326, "bulk_modulus_gpa": null, "shear_modulus_gpa": null, "hse06_gap_between_levels_at_gamma_ev": 0.428, "failures": ["It gave no response to a field. As VASP had left it, its gap in r²SCAN is under 0.25 eV, which is too narrow for a finite field."], "structure_from_the_learned_potential": {"cubic_cell_side_angstrom": 14.378, "positions_angstrom": {"Ge": [[8.717, 5.454, 14.352], [9.133, 10.35, 11.038], [5.0, 5.007, 0.16], [1.185, 4.071, 3.415], [7.333, 8.722, 8.022], [9.65, 9.211, 13.176], [2.492, 8.892, 4.961], [12.222, 4.942, 7.491], [1.398, 2.459, 13.71], [12.609, 7.986, 10.472], [3.441, 8.379, 11.913], [10.077, 5.973, 6.854], [12.912, 13.448, 5.142], [2.349, 6.552, 5.678], [9.251, 7.391, 8.66], [1.348, 3.493, 8.09], [0.169, 9.677, 4.879], [8.981, 6.107, 10.728], [12.173, 9.369, 13.617], [3.388, 6.59, 1.632], [1.865, 5.923, 8.065], [8.762, 1.974, 6.726], [8.189, 7.245, 12.77], [12.714, 8.667, 6.212], [9.642, 12.649, 13.947], [10.436, 0.805, 8.155], [3.602, 8.8, 2.74], [10.699, 9.191, 9.48], [0.939, 7.133, 0.99], [13.592, 10.619, 2.814], [4.514, 2.056, 11.626], [12.07, 4.08, 9.801], [14.134, 9.469, 11.859]], "Sb": [[7.743, 13.872, 3.056], [1.104, 12.571, 2.17], [0.172, 12.885, 13.789], [7.739, 3.761, 10.457], [4.845, 2.628, 6.331], [13.761, 12.049, 8.521], [8.821, 3.73, 3.427], [3.706, 2.567, 8.955], [11.467, 5.83, 11.697], [11.44, 4.966, 3.48], [3.12, 11.161, 11.786], [13.704, 0.68, 10.97], [3.56, 7.614, 9.333], [10.684, 7.51, 4.758], [5.887, 10.099, 2.863], [11.42, 10.697, 7.419], [6.614, 9.59, 10.394], [4.92, 1.201, 0.455], [7.964, 4.485, 6.087], [5.024, 11.897, 9.644], [12.21, 3.031, 5.674], [5.397, 7.704, 6.564], [9.46, 12.994, 11.225], [5.637, 11.39, 13.232], [3.152, 0.431, 5.556], [13.792, 7.12, 8.146], [7.39, 8.245, 4.491], [13.004, 0.397, 7.511], [0.646, 2.188, 5.33], [3.968, 10.252, 6.714]], "Te": [[3.287, 4.268, 12.543], [5.003, 12.848, 1.16], [7.414, 3.415, 13.248], [7.405, 5.948, 2.161], [12.066, 11.795, 0.357], [2.212, 10.04, 0.904], [2.421, 1.464, 1.642], [1.433, 9.585, 9.125], [6.608, 0.62, 7.295], [6.368, 13.568, 11.589], [12.352, 12.309, 11.061], [1.089, 7.181, 12.626], [8.627, 10.546, 0.799], [11.233, 5.017, 0.537], [8.402, 10.285, 6.206], [13.656, 0.621, 3.16], [11.399, 11.625, 4.033], [0.144, 4.429, 1.023], [5.556, 5.138, 9.333], [9.825, 0.887, 4.574], [0.781, 12.092, 5.754], [2.454, 0.274, 11.963], [9.157, 0.481, 0.829], [5.074, 11.977, 4.778], [10.813, 1.844, 10.603], [6.008, 1.728, 3.081], [13.146, 0.993, 13.771], [2.558, 14.304, 8.259], [9.095, 12.977, 8.211], [0.024, 6.216, 4.47], [3.689, 5.035, 3.817], [12.704, 8.358, 1.664], [0.185, 3.623, 10.52], [5.57, 7.526, 13.522]]}}, "structure_relaxed_by_dft": {"cubic_cell_side_angstrom": 14.408, "positions_angstrom": {"Ge": [[8.652, 5.582, 0.027], [9.148, 10.312, 11.007], [4.929, 5.067, 0.209], [1.118, 3.888, 3.191], [7.448, 8.676, 7.896], [9.638, 9.203, 13.184], [2.44, 8.853, 4.877], [12.33, 4.855, 7.528], [1.388, 2.514, 13.725], [12.666, 7.954, 10.54], [3.542, 8.365, 11.822], [10.161, 5.87, 6.883], [12.959, 13.481, 5.157], [2.233, 6.502, 5.567], [9.364, 7.368, 8.652], [1.675, 3.618, 8.565], [0.119, 9.672, 4.768], [9.031, 6.158, 10.76], [12.164, 9.269, 13.61], [3.275, 6.574, 1.583], [1.981, 6.038, 8.063], [8.692, 2.01, 6.743], [8.121, 7.294, 12.761], [12.8, 8.583, 6.202], [9.443, 12.571, 14.045], [10.407, 0.96, 8.238], [3.523, 8.828, 2.639], [10.803, 9.18, 9.499], [0.854, 7.193, 1.028], [13.429, 10.708, 2.767], [4.475, 1.962, 11.922], [12.09, 4.096, 9.862], [14.231, 9.459, 11.867]], "Sb": [[7.823, 13.943, 3.159], [0.979, 12.643, 2.229], [0.201, 12.86, 13.86], [7.844, 3.797, 10.518], [4.856, 2.546, 6.328], [13.979, 11.837, 8.603], [8.698, 3.721, 3.436], [3.996, 2.399, 9.093], [11.512, 5.854, 11.74], [11.312, 4.923, 3.523], [3.263, 11.136, 11.626], [13.525, 0.594, 11.064], [3.863, 7.58, 9.246], [10.677, 7.474, 4.794], [5.71, 10.316, 2.745], [11.603, 10.642, 7.446], [6.683, 9.489, 10.284], [5.005, 1.451, 0.469], [7.94, 4.524, 6.123], [5.146, 11.797, 9.425], [12.827, 2.79, 5.821], [5.605, 7.653, 6.267], [9.382, 12.975, 11.234], [5.699, 11.417, 13.184], [2.821, 0.571, 5.742], [13.88, 7.104, 8.216], [7.526, 8.582, 4.284], [12.944, 0.498, 7.562], [1.247, 3.009, 5.972], [4.019, 10.085, 6.636]], "Te": [[3.286, 4.277, 12.5], [5.148, 13.024, 0.996], [7.549, 3.444, 13.268], [7.248, 5.954, 2.184], [12.02, 11.752, 0.195], [2.105, 10.108, 0.848], [2.466, 1.496, 1.625], [1.325, 9.594, 9.075], [6.615, 0.482, 7.261], [6.376, 13.518, 11.393], [12.325, 12.324, 11.026], [1.247, 7.205, 12.652], [8.652, 10.379, 0.911], [11.16, 5.187, 0.713], [8.331, 10.485, 6.226], [13.567, 0.558, 3.115], [11.338, 11.717, 4.088], [0.047, 4.537, 0.748], [5.575, 5.193, 9.311], [9.885, 0.986, 4.625], [0.734, 12.032, 5.809], [2.355, 0.25, 11.972], [9.33, 0.423, 0.96], [4.865, 12.012, 4.781], [10.663, 1.97, 10.69], [5.958, 1.659, 3.201], [13.228, 0.915, 13.921], [2.634, 14.266, 8.476], [9.163, 13.128, 8.306], [14.37, 6.152, 4.347], [3.63, 5.037, 3.764], [12.398, 8.48, 1.727], [0.152, 3.628, 10.704], [5.488, 7.596, 13.636]]}}, "structure_as_vasp_had_left_it": {"cubic_cell_side_angstrom": 14.425, "positions_angstrom": {"Ge": [[8.659, 5.601, 0.019], [9.167, 10.328, 11.013], [4.93, 5.074, 0.19], [1.143, 3.894, 3.205], [7.464, 8.684, 7.912], [9.649, 9.225, 13.196], [2.449, 8.862, 4.905], [12.345, 4.859, 7.531], [1.364, 2.533, 13.743], [12.686, 7.961, 10.553], [3.533, 8.381, 11.853], [10.17, 5.871, 6.888], [12.975, 13.497, 5.17], [2.245, 6.504, 5.589], [9.381, 7.373, 8.664], [1.681, 3.608, 8.575], [0.124, 9.68, 4.783], [9.047, 6.172, 10.78], [12.175, 9.288, 13.631], [3.274, 6.582, 1.599], [1.988, 6.036, 8.086], [8.711, 2.004, 6.742], [8.119, 7.32, 12.774], [12.815, 8.591, 6.211], [9.497, 12.619, 14.037], [10.43, 0.959, 8.243], [3.526, 8.841, 2.66], [10.823, 9.189, 9.507], [0.843, 7.209, 1.059], [13.457, 10.715, 2.775], [4.45, 1.963, 11.932], [12.096, 4.096, 9.868], [14.249, 9.472, 11.882]], "Sb": [[7.833, 13.96, 3.147], [0.986, 12.674, 2.25], [0.217, 12.877, 13.886], [7.852, 3.809, 10.523], [4.88, 2.543, 6.323], [13.993, 11.859, 8.62], [8.714, 3.714, 3.432], [4.013, 2.39, 9.095], [11.533, 5.854, 11.759], [11.336, 4.922, 3.525], [3.25, 11.156, 11.619], [13.559, 0.6, 11.083], [3.874, 7.59, 9.27], [10.686, 7.479, 4.794], [5.724, 10.325, 2.755], [11.615, 10.658, 7.45], [6.691, 9.502, 10.304], [4.998, 1.437, 0.461], [7.944, 4.522, 6.124], [5.162, 11.82, 9.434], [12.837, 2.793, 5.807], [5.614, 7.658, 6.286], [9.406, 13.0, 11.228], [5.68, 11.421, 13.205], [2.844, 0.56, 5.729], [13.899, 7.107, 8.227], [7.545, 8.568, 4.289], [12.977, 0.509, 7.577], [1.254, 3.003, 5.975], [4.035, 10.097, 6.668]], "Te": [[3.279, 4.291, 12.495], [5.104, 13.021, 1.003], [7.51, 3.475, 13.278], [7.249, 5.954, 2.182], [12.055, 11.774, 0.22], [2.091, 10.115, 0.871], [2.455, 1.492, 1.627], [1.328, 9.605, 9.091], [6.636, 0.471, 7.28], [6.393, 13.527, 11.426], [12.349, 12.33, 11.052], [1.237, 7.21, 12.682], [8.64, 10.444, 0.874], [11.166, 5.18, 0.703], [8.363, 10.479, 6.231], [13.569, 0.56, 3.116], [11.356, 11.722, 4.101], [0.03, 4.541, 0.771], [5.586, 5.193, 9.301], [9.904, 0.984, 4.613], [0.74, 12.05, 5.818], [2.323, 0.247, 11.95], [9.286, 0.457, 0.917], [4.902, 12.02, 4.808], [10.665, 1.97, 10.7], [5.965, 1.664, 3.196], [13.235, 0.913, 13.943], [2.65, 14.275, 8.472], [9.187, 13.139, 8.287], [14.4, 6.165, 4.352], [3.656, 5.045, 3.784], [12.402, 8.484, 1.732], [0.146, 3.624, 10.716], [5.472, 7.62, 13.675]]}}, "notes_on_the_results": {"why_null": "Values of youngs_modulus_gpa, bulk_modulus_gpa and shear_modulus_gpa that aren't known to be sound are left out."}, "run_times": ["melt and quench on a learned NEP in LAMMPS, and an anneal on PET-MAD-S 1.6, 6 runs (97 to 103 atoms): 1,307 to 1,435 s each on 4 vCPUs (AMD EPYC).", "r²SCAN+rVV10 relaxation in our DFT code, 6 runs (97 to 103 atoms): 100 to 261 s each on 8 vCPUs (AMD EPYC).", "r²SCAN optical spectrum and HSE06 levels in our DFT code, 6 runs (97 to 103 atoms): 104 to 193 s each on 16 vCPUs (AMD EPYC)."]}